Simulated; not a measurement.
{"fragment": "RuCp2", "formula": "RuC10H10", "abbreviations": {"Cp": "cyclopentadienyl, C5H5"}, "face": "CsCl-type RuSi(110)", "about": "Part of a network of reactions for the thermal atomic layer deposition of RuSi on itself. The slab was cut from the crystal at rev-vdW-DF2's lattice (a = 2.931 Å), and is 6.3 Å thick, with its lowest 50% of atoms held and Ru and Si outermost. In rev-vdW-DF2 it had the lowest surface energy of 8 endings of 5 low-index faces that aren't polar, each in its smallest cell, at chemical potentials midway between those of the film's equilibria with its two neighbouring solids. In rev-vdW-DF2's tests of this slab with Cl, CO and an adatom, a finer k-mesh than the energies' moved an energy of adsorption by up to 0.03 eV (1.5%), a wider cell (where the site was the same) by 0.02 eV (1.1%), and more held layers by 0.04 eV (2.2%), where the percentages are of those energies' mean size. The film is taken to be this form of the crystal, though it may grow in another, or be amorphous.", "method": "Plane-wave PAW DFT. rev-vdW-DF2 made the structures and vibrations, from starts that learned potentials proposed, and r²SCAN+rVV10, optB88-vdW and RPBE are single points on those structures. optB88-vdW is close kin to rev-vdW-DF2, so their agreement shows little, and RPBE has no dispersion, so it binds large fragments too weakly. A star marks what is adsorbed. Each fragment is alone in its cell on a clean face, where a film that grows is crowded and rough. Energies are electronic, with no zero-point energy unless they say so. The slab is Ru56Si56, with its lowest 56 atoms held, in a cell of 1.70 nm² by 27.5 Å, with a dipole correction. Its k-mesh is 2×2 shifted for structures and 3×3 for energies, which are extrapolated from a Gaussian smearing of 0.2 eV. Each energy had a search for lower electronic states. rev-vdW-DF2's also tested for a magnet, and the other methods have spin only where it found one. Free molecules and solids were relaxed in rev-vdW-DF2 too, in cells and meshes of their own, and each method has one cutoff for them and the slab. Atoms count as bonded within 1.22 times the sum of their covalent radii plus 0.1 Å, and hollows of different stacking aren't told apart. Wavenumbers are with the slab held still, so by the reduced mass the stretch of a bond to one of its atoms is too low, by up to about half where that atom is much the lighter.", "search": "The learned potential PET-MAD relaxed 112 starts, which were made by bringing the free molecule down onto the face, so a form that lies behind a barrier isn't among them. It then tried 96 changes to the lowest. Another learned potential relaxed 144 more starts. DFT relaxed 4 of the proposed structures. Its metal stayed off the slab. ", "known_errors": ["Against 9 binding energies of H, O and small molecules on Ru, Rh and Ir, derived from measurements, the mean absolute error was 0.33 eV (29% of the mean size) in rev-vdW-DF2, 0.49 (43%) in r²SCAN+rVV10, 0.33 (29%) in optB88-vdW and 0.29 (25%) in RPBE. In rev-vdW-DF2, all of them were too strong. RPBE's error is mostly that of NH₃ and two alkanes, which it binds too weakly or not at all. In rev-vdW-DF2, 7 differences between them of over 0.2 eV (0.61 on average) were 25% off, and 100% had the right sign. So rev-vdW-DF2 missed our pass mark (0.2 eV and 25%, with differences under 50% off and 85% right in sign). Trends between faces are barely tested. No measured case had a halogen, a precursor or a large ligand, or was on Mo or a compound.", "In all 26 whole reactions that were checked against tabulated enthalpies (of metal halides, carbonyls and RuO₄), all four methods put the way from the gaseous precursor to the film too far uphill, by a mean 1.6 to 1.9 eV a molecule (47% to 57% of the mean size). Their spread doesn't show this error, and how it's shared among the steps is unknown.", "A random 75 early fragments were searched again, about three times as hard and from another seed. In rev-vdW-DF2 that found a state over 0.1 eV lower (3% of a mean formation energy) in 6 of them, by at most 0.8 eV. The larger ones among them had had about 50 to 65 starts on PET-MAD, where later ones have 112."], "adsorption_energy_eV": {"reaction": "RuCp2(g) → RuCp2*", "rev-vdW-DF2": -0.57, "r²SCAN+rVV10": -0.71, "optB88-vdW": -0.64, "RPBE": 0.42, "range": "1.13 eV, 193% of their mean size (0.14 eV without RPBE)", "signs": "differ, but only by RPBE's"}, "formation_energy_eV": {"reaction": "Ru(solid) + 10 CH4(g) → RuCp2* + 15 H2(g)", "rev-vdW-DF2": 11.37, "r²SCAN+rVV10": 12.62, "optB88-vdW": 11.31, "RPBE": 13.4, "range": "2.09 eV, 17% of their mean size (1.31 eV without RPBE)", "signs": "agree"}, "desorption": {"about": "Whole, by detailed balance with an ideal gas, assuming that every collision sticks with no barrier, on 15 sites a nm². It may react sooner. The adsorbate's atoms vibrate harmonically on a rigid slab, with imaginary modes and those under 50 cm⁻¹ raised to that, which understates the entropy of what is loosely bound.", "°C": [200, 300, 400], "rev-vdW-DF2_zero_point_change_on_adsorbing_eV": 0.01, "free_energy_of_adsorption_at_10_Pa_eV": {"rev-vdW-DF2": [0.64, 0.89, 1.12], "r²SCAN+rVV10": [0.51, 0.75, 0.98], "optB88-vdW": [0.57, 0.82, 1.05]}, "log10_rate_constant_per_s": {"rev-vdW-DF2": [10.6, 11.5, 12.1], "r²SCAN+rVV10": [9.1, 10.3, 11.0], "optB88-vdW": [9.8, 10.9, 11.5], "range": [1.5, 1.2, 1.1]}, "unbound_at_this_structure_or_too_weakly_bound_for_a_rate_in": ["RPBE"]}, "in_rev-vdW-DF2": {"bonded": "no bond to the slab", "bonds_to_the_slab_Å": "none, and the nearest contact is 2.64 Å", "own_bonds_Å": {"Ru1–C2": 2.19, "Ru1–C4": 2.19, "C2–C4": 1.43, "Ru1–C6": 2.18, "C4–C6": 1.43, "Ru1–C8": 2.18, "C6–C8": 1.44, "Ru1–C10": 2.19, "C2–C10": 1.43, "C8–C10": 1.43, "Ru1–C12": 2.21, "Ru1–C14": 2.17, "C12–C14": 1.45, "Ru1–C16": 2.19, "C14–C16": 1.43, "Ru1–C18": 2.19, "C16–C18": 1.44, "Ru1–C20": 2.18, "C12–C20": 1.45, "C18–C20": 1.43}, "bader_charge_e": 0.09, "bader_charges_e": {"Ru1": 0.62, "C2": -0.1, "C4": -0.1, "C6": -0.1, "C8": -0.1, "C10": -0.1, "C12": -0.19, "C14": -0.12, "C16": -0.1, "C18": -0.1, "C20": -0.12}, "work_function_eV": {"clean": 5.13, "with_it": 4.37}, "largest_move_of_a_slab_atom_Å": 0.09, "wavenumbers_cm-1": "24 27 43 46 53 54 78 144 154 326 378 386 386 442 444 554 567 581 582 748 790 794 795 801 806 819 820 822 829 851 868 877 879 971 977 990 991 1027 1036 1042 1044 1078 1098 1228 1240 1310 1324 1346 1347 1375 1387 1396 1400 3092 3103 3125 3133 3133 3137 3145 3148 3149 3156", "poses_and_their_eV_above_it_on_the_structures_mesh": [["no bond to the slab", 0.0], ["no bond to the slab", 0.02], ["C to 1 Ru; H to 1 Ru", 0.03]], "structure_Å": "Ru1 0.00 0.00 4.71; C2 1.25 -1.26 5.99; H3 2.03 -1.92 5.62; C4 1.43 0.12 6.36; H5 2.36 0.68 6.33; C6 0.16 0.62 6.79; H7 -0.05 1.63 7.14; C8 -0.80 -0.45 6.69; H9 -1.86 -0.38 6.94; C10 -0.12 -1.61 6.19; H11 -0.57 -2.58 6.00; C12 0.41 -0.26 2.55; H13 1.16 -1.02 2.34; C14 -0.99 -0.53 2.85; H15 -1.50 -1.48 2.68; C16 -1.57 0.68 3.35; H17 -2.62 0.81 3.61; C18 -0.55 1.68 3.41; H19 -0.69 2.71 3.73; C20 0.68 1.10 2.96; H21 1.64 1.61 2.88"}, "run_times": ["a search for a fragment's poses with the learned potential PET-MAD (133 atoms): 946 s on 16 vCPUs (AMD EPYC).", "relaxations with a learned potential, and not DFT (133 atoms): 22 s on one shared H100.", "rev-vdW-DF2 relaxation of a slab, 5 runs (112 to 133 atoms): 51 to 1,658 s each on 16 vCPUs (AMD EPYC, Intel Xeon).", "rev-vdW-DF2 single point on a slab, with a search for lower electronic states, 3 runs (112 to 133 atoms): 35 to 509 s each on 16 vCPUs (AMD EPYC).", "r²SCAN+rVV10 single point on a slab, with a search for lower electronic states, 2 runs (112 to 133 atoms): 280 to 1,173 s each on 16 vCPUs (AMD EPYC, Intel Xeon).", "optB88-vdW single point on a slab, with a search for lower electronic states, 2 runs (112 to 133 atoms): 97 to 133 s each on 16 vCPUs (AMD EPYC, Intel Xeon).", "RPBE single point on a slab, with a search for lower electronic states, 2 runs (112 to 133 atoms): 56 to 184 s each on 16 vCPUs (AMD EPYC, Intel Xeon).", "rev-vdW-DF2 force constants of an adsorbate by finite differences in the DFT code, 4 runs (133 atoms): 701 to 2,610 s each on 16 vCPUs (AMD EPYC, Intel Xeon)."]}